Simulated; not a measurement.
{"formula": "K3CdB5O10", "space_group": "P2_1/c", "property": "relaxed structure and ground state", "method": {"name": "LDA", "program": "dft", "in_general": "The crystal is relaxed with density functional theory in a plane-wave PAW code, using LDA, the local density approximation, with spin. DFT starts from a learned potential's guess (PET-MAD or PET-OMat) where that lies near the starting structure, and from the starting structure too where the guess goes far. A few collinear magnetic orders are tried wherever a moment survives, and the relaxation keeps the starting symmetry unless such an order lowers it. All this is at 0 K, for perfectly ordered crystals, without zero-point energy, spin–orbit coupling, a Hubbard U or long-range dispersion forces.", "caveats": ["Its PAW files were made for PBE, and in tests two programs' LDA formation energies typically differed by 0.01 eV per atom, and by 0.02 in oxides."]}, "values": {"volume_Å3_per_atom": 12.65, "density_g_per_cm3": 3.07, "formation_energy_eV_per_atom": -2.497, "band_gap_eV": 3.97, "least_direct_gap_eV": 4.02, "magnetic_order": "none"}, "structure": {"cell": {"a": 7.323, "b": 18.386, "c": 8.264, "beta": 120.21}, "sites": [["K", "4e", 0.0954, 0.0766, 0.1325], ["K", "4e", 0.1222, 0.0627, 0.6929], ["K", "4e", 0.325, 0.7485, 0.0846], ["Cd", "4e", 0.4266, 0.5857, 0.3722], ["B", "4e", 0.006, 0.1851, 0.3374], ["B", "4e", 0.2573, 0.2164, -0.0181], ["B", "4e", 0.3629, 0.5701, 0.9917], ["B", "4e", 0.3835, 0.5631, 0.7067], ["B", "4e", 0.3876, 0.1538, 0.5458], ["O", "4e", 0.0486, 0.2409, 0.8786], ["O", "4e", 0.1808, 0.6659, 0.3029], ["O", "4e", 0.1634, 0.1357, 0.4415], ["O", "4e", 0.2795, 0.5437, 0.0904], ["O", "4e", 0.286, 0.5436, 0.809], ["O", "4e", 0.3305, 0.5255, 0.549], ["O", "4e", 0.2872, 0.1447, -0.0044], ["O", "4e", 0.4165, 0.2327, 0.5598], ["O", "4e", 0.5123, 0.6241, 0.0556], ["O", "4e", 0.518, 0.6215, 0.7663]], "relaxed_in": "LDA", "starting_structure": "a measured one from the Crystallography Open Database", "before_relaxation": {"space_group": "P2_1/c", "cell": {"a": 7.671, "b": 19.177, "c": 8.287, "beta": 120.98}, "sites": [["K", "4e", 0.1346, 0.0781, 0.1411], ["K", "4e", 0.1557, 0.0655, 0.7015], ["K", "4e", 0.2741, 0.7474, 0.0544], ["Cd", "4e", 0.3726, 0.5973, 0.3479], ["B", "4e", 0.0626, 0.1896, 0.3656], ["B", "4e", 0.309, 0.2165, 0.0004], ["B", "4e", 0.3367, 0.5742, 0.9767], ["B", "4e", 0.3502, 0.5694, 0.6865], ["B", "4e", 0.4313, 0.1584, 0.5632], ["O", "4e", 0.108, 0.2398, 0.8995], ["O", "4e", 0.1278, 0.6717, 0.2573], ["O", "4e", 0.213, 0.1415, 0.4584], ["O", "4e", 0.2631, 0.5475, 0.0768], ["O", "4e", 0.2666, 0.5473, 0.794], ["O", "4e", 0.2968, 0.5353, 0.5273], ["O", "4e", 0.3392, 0.1478, 0.0156], ["O", "4e", 0.4624, 0.2343, 0.5782], ["O", "4e", 0.4744, 0.6282, 0.0375], ["O", "4e", 0.4754, 0.6268, 0.7457]]}}, "measured": ["Measured at an unlisted temperature: a = 7.671 Å, b = 19.177 Å, c = 8.287 Å and β = 120.98° (Yu et al., Journal of Solid State Chemistry, 2011; COD 1563216). The relaxed volume is 8.0% smaller. In the measured cell, the relaxed fractional coordinates put the farthest atom 0.42 Å from its measured place. One K atom's nearest B in the measured crystal lies at 3.28 Å, and in the relaxed one those two lie 3.08 Å apart. Either the calculation or the measurement may be at fault, since published coordinates are often much less sure than the cell."], "notes_on_the_results": {"notes": ["Relaxed K₃CdB₅O₁₀: space group P2_1/c, 76 atoms in the primitive cell, 12.65 Å³ per atom, 3.07 g/cm³", "Neighbours: K1 and K2 have 7 O at 2.53 to 3.02 Å [more O from 3.35 Å]. K3 has 8 O (7 at 2.56 to 2.93 and 1 at 3.41 Å) [3 more O at 3.72 to 3.78 Å]. Cd has 5 O (4 at 2.11 to 2.21 and 1 at 2.57 Å) [CdO₅ trigonal bipyramid; 2 more O at 3.05 to 3.06 Å]. B1, B2, B3 and B4 have 3 O at 1.32 to 1.41 Å. B5 has 4 O (2 at 1.46 and 2 at 1.47 Å). O1 has 2 B at 1.40 Å (120° apart) and 2 K at 2.91 and 3.41 Å. O2 has 1 B at 1.32 Å, 1 Cd at 2.17 Å (B–O–Cd 140°) and 3 K (1 at 2.56, 1 at 2.86 and 1 at 2.93 Å). O3, O8, O9 and O10 have 2 B at 1.37 to 1.47 Å (124 to 126° apart) and 2 K at 2.58 to 2.87 Å. O4 and O7 have 1 B at 1.33 Å, 1 Cd at 2.11 to 2.16 Å (B–O–Cd 113 to 129°) and 2 K at 2.53 to 2.71 Å. O5 has 2 B at 1.40 and 1.41 Å (121° apart) and 2 K at 2.63 and 3.00 Å. O6 has 1 B at 1.35 Å, 2 Cd at 2.21 and 2.57 Å and 3 K (1 at 2.85, 1 at 2.86 and 1 at 3.02 Å). The shortest K–B distance is 2.90 Å, K–Cd 3.36 Å, K–K 3.41 Å and Cd–Cd 3.64 Å.", "DFT ends in this structure from a learned potential's guess, which lay near the starting structure.", "Formation energy: −2.497 eV per atom, from bcc K (space group Im-3m), hcp Cd (space group P6_3/mmc), α-rhombohedral B (space group R-3m) and O₂ molecules.", "Magnetism: no moments survive from a start with parallel spins.", "Band gap (LDA): 3.97 eV, indirect, from a point near k = (0.44, 0, −0.39) to Γ. The least direct gap is 4.02 eV, at Γ. Here k is in the reciprocal axes of the conventional cell."]}, "run_times": {"this_calculation": ["The learned potential PET-MAD, first guess at the structure, which DFT may not use (76 atoms): 24 s on 4 vCPUs (Intel Xeon).", "LDA single point, 2 runs (76 atoms): 24 s (48 k-points) and 47 s (12 k-points, spin-polarised) on 16 vCPUs (AMD EPYC).", "LDA relaxation (76 atoms, 12 k-points, 9 steps): 23 s on 16 vCPUs (AMD EPYC).", "LDA single point with band energies, 3 runs (76 atoms, 10 k-points): from 25 s (bands at 27 k-points) to 39 s (bands at 43 k-points) on 16 vCPUs (AMD EPYC), summing to 93 s.", "Together these used 51 vCPU-minutes."]}}